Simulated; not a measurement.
{"subject": "Diffusion of S in place of Ni, with one Ni vacancy, along the coincidence interface of NiAl(110) with bcc Ta(110)", "series": ["Vacancies, alone or with a guest, diffusing along the coincidence interface of NiAl(110) with bcc Ta(110), in which the moving element changes", "Diffusion of S in place of Ni, with one Ni vacancy, along interfaces of NiAl (CsCl type), in which the liner or cap changes"], "method": "Plane-wave PAW r²SCAN, at a cutoff of 480 eV, with no spin–orbit coupling, zero-point energy, tunnelling or entropy. The periodic cell has 132 sites and one defect, 8.6 Å from its images. Its size is fixed, as are the atoms at its second interface, 16.5 Å away through the NiAl and 9.3 Å on the other side. The perfect crystal's cell has 128 sites, and meshes that are about as dense. A learned potential proposed the defect's forms and the hops between them, some of several atoms at once, from 4.5 Å into the NiAl, where heights are negative, to 1.0 Å beyond the interface. The guest wasn't tried on the sites of the Ta or inside that, where it may lie lower. An optimiser of ours then relaxed on r²SCAN's forces the forms that might be lowest, and the forms and saddles of the lowest routes, aiming at 0.03 eV/Å, on 6 k-points and with a Gaussian smearing of 0.25 eV. Those runs had no spin. It passed by those of the host's hops that the potential, corrected by the case's DFT results, put about 0.3 eV or more under their route's top. Hops in which atoms pass from site to site in a ring round the cell, or that take an antisite about half its width from the rest of the defect, were left out. Each relaxed hop was traced from end to end, in steps that move no atom by more than about 1 Å, so a short one may have no points but its ends and its top. No frequencies were calculated. Each energy is a single point on 34 k-points, with a search for lower electronic states, extrapolated from a smearing of 0.15 eV. There the program solves a few k-points and interpolates to the rest, and the search's trials take a coarser mesh. The other methods are such single points on r²SCAN's deciding structures, on 34 k-points, scaled to their own volume of NiAl: PBEsol (360 eV, lengths × 0.9993) and RPBE (360 eV, lengths × 1.0186). Lengths, charges and moments are r²SCAN's. A route is a chain of hops that carries S on without end, at least partly along the named direction, and its migration barrier is its highest point over that defect's lowest form. A guest and its vacancy or extra atom travel together, within about half the cell's width, so routes on which they part are left out. Of the host's atoms only Ni was sent from site to site, so forms and routes with antisites weren't sought, though any that turned up count. They could raise or lower the barrier. Each migration barrier counts from the lowest state in its own cell, so where the interface binds the mover it can have a higher one than the crystal and still carry more.", "known_errors": "In random cases without a gap, a second search, twice as hard and on another potential, changed the easiest direction's value by 0.03 eV on average (2% of the mean value), and by over 0.1 eV in 4 of 32, and the other direction's by 0.02 eV on average (1% of the mean value), and by over 0.1 eV in 3 of 32. In tests, mostly of metals' grain boundaries, a new search in a cell of about twice the area changed the easiest direction's value by 0.15 eV on average (8% of the mean value), and by over 0.1 eV in 7 of 12, and the other direction's by 0.13 eV on average (6% of the mean value), and by over 0.1 eV in 3 of 11. One ordered boundary or interface at 0 K isn't a real one, which is more disordered and has many routes. ", "lab_check": "This sort missed its lab check, of activation energies along wires' interfaces. Differences between liners or caps were off by 0.39 eV, or 128% of their measured size. Real liners and caps are often amorphous, and ours are crystals.", "clean_interface": {"method": "r²SCAN", "surface_cells_of_wire_and_partner": [2, 3], "angle_between_their_shortest_lattice_vectors_deg": 0.0, "wire_strain_percent": 0, "partner_principal_strains_percent": [0.1, 0.1], "wire_thickness_A": 16.5, "partner_thickness_A": 9.3, "wire_atoms_in_a_full_layer": 12, "wire_atoms_added_at_the_interface": 12, "wires_outer_layers": [{"atoms": 12, "spacing_from_the_partners_first_layer_A": 2.31}], "pairs_across_the_interface": {"Al-Ta": {"shortest_A": 2.77, "within_3.49_A": {"pairs_per_nm2": 25.9, "mean_A": 2.9}}, "Ni-Ta": {"shortest_A": 2.67, "within_3.53_A": {"pairs_per_nm2": 25.9, "mean_A": 2.96}}}, "work_of_separation_J_m2": 3.84, "parted_face": "The faces keep the interface's own arrangement or number of atoms, so they aren't both perfect.", "work_of_adhesion_against_a_perfect_face_J_m2": 3.85, "work_of_parting_one_layer_within_the_wire_J_m2": 3.53, "found_by": "learned potentials' searches over translations and the number of the wire's formula units, with the lowest forms relaxed in r²SCAN. The orientation and termination were chosen, and the interface was kept sharp."}, "doubts": ["Some of these results are doubtful; see the notes after them."], "in_the_perfect_crystal": [{"defect": "S in place of Ni, with one Ni vacancy", "searched": {"PET-MAD": {"starts": 20, "forms": 8, "paths": 120}, "r²SCAN": {"forms": 2, "paths": 4, "further_tops_looked_at": 3}}, "forms": [{"form": "A", "S": {"neighbours_A": {"Al": [2.38, 2.38, 2.38, 2.38]}, "next_atom_beyond_those_A": 2.77, "Voronoi_volume_A3": 13.5, "from_the_nearest_Ni_site_A": 0.43, "Bader_charge_e": -1.9}, "emptiest_Ni_site_before_it_was_emptied": {"neighbours_A": {"Al": [2.48, 2.48, 2.48, 2.48, 2.48, 2.48, 2.48, 2.48], "Ni": [2.86, 2.86, 2.86, 2.86, 2.86, 2.86]}, "next_atom_beyond_those_A": 4.05, "Voronoi_volume_A3": 11.7}, "nearest_atom_to_that_site_now_A": 2.42, "S_to_that_A": 2.44, "over_the_lowest_form_eV": {"r²SCAN": 0.0}}, {"form": "B", "S": {"neighbours_A": {"Al": [2.42, 2.44, 2.54, 2.54, 2.56, 2.57, 2.71, 2.74], "Ni": [2.79, 2.8, 2.92, 2.97, 3.1, 3.11]}, "next_atom_beyond_those_A": 3.83, "Voronoi_volume_A3": 12.8, "from_the_nearest_Ni_site_A": 0.22, "Bader_charge_e": -1.77}, "emptiest_Ni_site_before_it_was_emptied": {"neighbours_A": {"Al": [2.48, 2.48, 2.48, 2.48, 2.48, 2.48, 2.48, 2.48], "Ni": [2.86, 2.86, 2.86, 2.86, 2.86, 2.86]}, "next_atom_beyond_those_A": 4.05, "Voronoi_volume_A3": 11.7}, "nearest_atom_to_that_site_now_A": 2.36, "S_to_that_A": 4.27, "over_the_lowest_form_eV": {"r²SCAN": 0.31}}], "main_hops": [{"hop": 1, "between_forms": ["A", "A"], "atoms_that_move_A": [["S", 2.01]], "S_at_the_top": {"neighbours_A": {"Al": [2.23, 2.23, 2.23, 2.24]}, "next_atom_beyond_those_A": 3.3, "Voronoi_volume_A3": 15.5, "Bader_charge_e": -1.84}, "top_over_its_two_ends_eV": {"r²SCAN": [0.7, 0.7]}, "top_over_the_lowest_form_eV": {"r²SCAN": 0.7}}, {"hop": 2, "between_forms": ["B", "A"], "atoms_that_move_A": [["Ni", 2.94]], "Ni_at_the_top": {"neighbours_A": {"S": [2.22], "Al": [2.23, 2.26, 2.31, 2.35]}, "next_atom_beyond_those_A": 2.95, "Voronoi_volume_A3": 14.7}, "top_over_its_two_ends_eV": {"r²SCAN": [2.37, 2.67]}, "top_over_the_lowest_form_eV": {"r²SCAN": 2.67}}], "lowest_route_in_any_direction": {"hops_in_a_repeat": 7, "repeat_A": 2.86, "highest_hop": 2, "migration_barrier_eV": {"r²SCAN": 2.67, "PBEsol": 2.5, "RPBE": 2.31}}}], "at_the_interface": [{"defect": "S in place of Ni, with one Ni vacancy", "searched": {"PET-MAD": {"starts": 76, "forms": 121, "paths": 636}, "r²SCAN": {"forms": 31, "paths": 21, "further_tops_looked_at": 17}}, "forms": [{"form": "A", "S": {"height_A": -0.29, "neighbours_A": {"Al": [2.36, 2.37, 2.9], "Ta": [2.44, 2.45, 2.63, 2.63]}, "next_atom_beyond_those_A": 3.58, "Voronoi_volume_A3": 16.2, "from_the_nearest_Ni_site_A": 1.65, "Bader_charge_e": -1.79}, "emptiest_Ni_site_before_it_was_emptied": {"height_A": -1.12, "neighbours_A": {"Al": [2.49, 2.49, 2.5, 2.5, 2.53, 2.53], "Ta": [2.7, 2.7], "Ni": [2.86, 2.86, 2.88, 2.89]}, "next_atom_beyond_those_A": 3.82, "Voronoi_volume_A3": 13.4}, "nearest_atom_to_that_site_now_A": 1.66, "S_to_that_A": 1.66, "over_the_lowest_form_eV": {"r²SCAN": 0.0}}, {"form": "B", "S": {"height_A": -0.24, "neighbours_A": {"Ni": [2.17], "Ta": [2.37, 2.5, 2.52, 2.77], "Al": [2.39, 2.41]}, "next_atom_beyond_those_A": 2.99, "Voronoi_volume_A3": 14.0, "from_the_nearest_Ni_site_A": 1.46, "Bader_charge_e": -1.72}, "emptiest_Ni_site_before_it_was_emptied": {"height_A": -3.19, "neighbours_A": {"Al": [2.45, 2.46, 2.47, 2.48, 2.48, 2.49, 2.49, 2.5], "Ni": [2.84, 2.86, 2.86, 2.88, 2.89, 2.89]}, "next_atom_beyond_those_A": 4.0, "Voronoi_volume_A3": 11.7}, "nearest_atom_to_that_site_now_A": 2.34, "S_to_that_A": 5.38, "over_the_lowest_form_eV": {"r²SCAN": 0.06}}, {"form": "C", "S": {"height_A": -0.25, "neighbours_A": {"Ni": [2.17], "Al": [2.38, 2.41], "Ta": [2.38, 2.49, 2.5]}, "next_atom_beyond_those_A": 2.78, "Voronoi_volume_A3": 13.9, "from_the_nearest_Ni_site_A": 1.45, "Bader_charge_e": -1.74}, "emptiest_Ni_site_before_it_was_emptied": {"height_A": -3.19, "neighbours_A": {"Al": [2.45, 2.46, 2.47, 2.48, 2.48, 2.49, 2.49, 2.5], "Ni": [2.84, 2.86, 2.86, 2.88, 2.89, 2.89]}, "next_atom_beyond_those_A": 4.0, "Voronoi_volume_A3": 11.7}, "nearest_atom_to_that_site_now_A": 2.29, "S_to_that_A": 5.37, "over_the_lowest_form_eV": {"r²SCAN": 0.08}}, {"form": "D", "S": {"height_A": -0.27, "neighbours_A": {"Ni": [2.16], "Ta": [2.38, 2.5, 2.51, 2.79], "Al": [2.47, 2.49, 2.9]}, "next_atom_beyond_those_A": 3.43, "Voronoi_volume_A3": 14.2, "from_the_nearest_Ni_site_A": 1.44, "Bader_charge_e": -1.61}, "emptiest_Ni_site_before_it_was_emptied": {"height_A": -1.15, "neighbours_A": {"Al": [2.43, 2.43, 2.47, 2.48, 2.5, 2.5], "Ta": [2.67, 2.67], "Ni": [2.86, 2.86, 2.89, 2.89]}, "next_atom_beyond_those_A": 3.51, "Voronoi_volume_A3": 12.7}, "nearest_atom_to_that_site_now_A": 2.23, "S_to_that_A": 4.34, "over_the_lowest_form_eV": {"r²SCAN": 0.09}}, {"form": "E", "S": {"height_A": -0.27, "neighbours_A": {"Ni": [2.16], "Ta": [2.38, 2.5, 2.51, 2.79], "Al": [2.47, 2.49, 2.91]}, "next_atom_beyond_those_A": 3.43, "Voronoi_volume_A3": 14.3, "from_the_nearest_Ni_site_A": 1.45, "Bader_charge_e": -1.61}, "emptiest_Ni_site_before_it_was_emptied": {"height_A": -1.15, "neighbours_A": {"Al": [2.43, 2.43, 2.47, 2.48, 2.5, 2.5], "Ta": [2.67, 2.67], "Ni": [2.86, 2.86, 2.89, 2.89]}, "next_atom_beyond_those_A": 3.51, "Voronoi_volume_A3": 12.7}, "nearest_atom_to_that_site_now_A": 2.22, "S_to_that_A": 4.35, "over_the_lowest_form_eV": {"r²SCAN": 0.11}}, {"form": "F", "S": {"height_A": -0.27, "neighbours_A": {"Ni": [2.17], "Ta": [2.39, 2.48, 2.5, 2.8], "Al": [2.4, 2.52, 2.92]}, "next_atom_beyond_those_A": 3.47, "Voronoi_volume_A3": 14.2, "from_the_nearest_Ni_site_A": 1.45, "Bader_charge_e": -1.65}, "emptiest_Ni_site_before_it_was_emptied": {"height_A": -1.15, "neighbours_A": {"Al": [2.43, 2.43, 2.47, 2.48, 2.5, 2.5], "Ta": [2.67, 2.67], "Ni": [2.86, 2.86, 2.89, 2.89]}, "next_atom_beyond_those_A": 3.51, "Voronoi_volume_A3": 12.7}, "nearest_atom_to_that_site_now_A": 2.04, "S_to_that_A": 4.27, "over_the_lowest_form_eV": {"r²SCAN": 0.21}}, {"form": "G", "S": {"height_A": -0.3, "neighbours_A": {"Ni": [2.11], "Al": [2.39, 2.79], "Ta": [2.43, 2.43, 2.62, 2.66]}, "next_atom_beyond_those_A": 3.54, "Voronoi_volume_A3": 15.2, "from_the_nearest_Ni_site_A": 1.62}, "antisites": ["Al on Ni, 4.1 Å from the empty site", "Ni on Al, 2.5 Å from the empty site"], "atoms_between_sites": ["S"], "element_of_the_empty_site": "Ni", "emptiest_Ni_site_before_it_was_emptied": {"height_A": -1.15, "neighbours_A": {"Al": [2.43, 2.43, 2.47, 2.48, 2.5, 2.5], "Ta": [2.67, 2.67], "Ni": [2.86, 2.86, 2.89, 2.89]}, "next_atom_beyond_those_A": 3.51, "Voronoi_volume_A3": 12.7}, "nearest_atom_to_that_site_now_A": 0.42, "S_to_that_A": 4.38, "host_atoms_well_off_their_sites": 2, "over_the_lowest_form_eV": {"r²SCAN": 1.02}}, {"form": "H", "S": {"height_A": -0.15, "neighbours_A": {"Al": [2.28, 2.39], "Ta": [2.33, 2.38, 2.6, 2.66]}, "next_atom_beyond_those_A": 3.04, "Voronoi_volume_A3": 14.7, "from_the_nearest_Ni_site_A": 1.66}, "emptiest_Ni_site_before_it_was_emptied": {"height_A": -3.19, "neighbours_A": {"Al": [2.45, 2.46, 2.47, 2.48, 2.49, 2.49, 2.49, 2.51], "Ni": [2.84, 2.86, 2.86, 2.88, 2.88, 2.89]}, "next_atom_beyond_those_A": 4.0, "Voronoi_volume_A3": 11.7}, "nearest_atom_to_that_site_now_A": 1.79, "S_to_that_A": 3.97, "over_the_lowest_form_eV": {"r²SCAN": 1.17}}, {"form": "I", "S": {"height_A": -0.58, "neighbours_A": {"Al": [2.33, 2.5, 2.55], "Ta": [2.34, 2.46]}, "next_atom_beyond_those_A": 2.81, "Voronoi_volume_A3": 14.6, "from_the_nearest_Ni_site_A": 0.79, "Bader_charge_e": -1.73}, "emptiest_Ni_site_before_it_was_emptied": {"height_A": -1.15, "neighbours_A": {"Al": [2.43, 2.43, 2.47, 2.48, 2.5, 2.5], "Ta": [2.67, 2.67], "Ni": [2.86, 2.86, 2.89, 2.89]}, "next_atom_beyond_those_A": 3.51, "Voronoi_volume_A3": 12.7}, "nearest_atom_to_that_site_now_A": 2.22, "S_to_that_A": 2.6, "over_the_lowest_form_eV": {"r²SCAN": 1.27}}], "main_hops": [{"hop": 1, "between_forms": ["D", "F"], "atoms_that_move_A": [["S", 2.34]], "S_at_the_top": {"height_A": -0.63, "neighbours_A": {"Ta": [2.38, 2.42], "Al": [2.53, 2.61, 2.7, 2.76, 2.87, 2.92], "Ni": [2.92]}, "next_atom_beyond_those_A": 3.03, "Voronoi_volume_A3": 14.8, "Bader_charge_e": -1.45}, "top_over_its_two_ends_eV": {"r²SCAN": [1.1, 0.98]}, "top_over_the_lowest_form_eV": {"r²SCAN": 1.19}}, {"hop": 2, "between_forms": ["G", "E"], "atoms_that_move_A": [["Ni", 2.64], ["Al", 1.82]], "Ni_at_the_top": {"height_A": -1.51, "neighbours_A": {"S": [2.02], "Ni": [2.26], "Al": [2.31, 2.33, 2.4]}, "next_atom_beyond_those_A": 2.78, "Voronoi_volume_A3": 13.5, "Bader_charge_e": -1.49}, "top_over_its_two_ends_eV": {"r²SCAN": [1.35, 2.25]}, "top_over_the_lowest_form_eV": {"r²SCAN": 2.37}}, {"hop": 3, "between_forms": ["one that isn't listed", "one that isn't listed"], "atoms_that_move_A": [["S", 3.97]], "S_at_the_top": {"height_A": -0.42, "neighbours_A": {"Ni": [2.13, 2.44], "Al": [2.21, 2.73], "Ta": [2.35, 2.37]}, "next_atom_beyond_those_A": 3.11, "Voronoi_volume_A3": 13.7}, "top_over_the_lowest_form_eV": {"r²SCAN": 2.83}}, {"hop": 4, "between_forms": ["I", "H"], "atoms_that_move_A": [["Ni", 2.79], ["S", 1.72]], "S_at_the_top": {"height_A": -0.25, "neighbours_A": {"Ni": [2.11], "Ta": [2.32, 2.43, 2.65, 2.75], "Al": [2.44, 2.46]}, "next_atom_beyond_those_A": 3.11, "Voronoi_volume_A3": 13.8, "Bader_charge_e": -1.54}, "top_over_its_two_ends_eV": {"r²SCAN": [1.65, 1.75]}, "top_over_the_lowest_form_eV": {"r²SCAN": 2.92}}], "lowest_route_along_[001]": {"hops_in_a_repeat": 4, "repeat_A": {"[001]": 2.86, "[1-10]": 0.0}, "highest_hop": 2, "migration_barrier_eV": {"r²SCAN": 2.37, "PBEsol": 2.29, "RPBE": 2.0}}, "lowest_route_along_[1-10]": {"hops_in_a_repeat": 18, "repeat_A": {"[001]": 2.86, "[1-10]": 8.1}, "highest_hop": 4, "migration_barrier_eV": {"r²SCAN": 2.92, "PBEsol": 2.62, "RPBE": 2.47}}}], "result": {"in the perfect crystal": {"migration_barrier_eV": {"r²SCAN": 2.67, "PBEsol": 2.5, "RPBE": 2.31}}, "along [001]": {"migration_barrier_eV": {"r²SCAN": 2.37, "PBEsol": 2.29, "RPBE": 2.0}}, "along [1-10]": {"migration_barrier_eV": {"r²SCAN": 2.92, "PBEsol": 2.62, "RPBE": 2.47}}, "segregation_energy_eV_negative_if_bound": {"r²SCAN": -2.38, "PBEsol": -2.19, "RPBE": -2.0}, "easiest_top_over_the_lowest_state_in_the_perfect_crystal_eV": {"r²SCAN": -0.01, "PBEsol": 0.1, "RPBE": 0.0}, "easiest_direction_less_the_perfect_crystal_eV": {"r²SCAN": -0.31, "PBEsol": -0.21, "RPBE": -0.31}, "agreement": "The methods agree on the sign. In r²SCAN, PBEsol and RPBE the migration barrier is lower along the interface. They span 0.10 eV, or 32% of the largest.", "with_the_segregation_energy_counted": {"about": "That difference plus the segregation energy is the change in the activation energy of the flux that this defect carries, while it's dilute and in equilibrium with the perfect crystal. A strongly bound one soon fills its sites, and then gains less. Another defect may carry more.", "easiest_direction_less_the_perfect_crystal_eV": {"r²SCAN": -2.68, "PBEsol": -2.4, "RPBE": -2.31}, "agreement": "The methods agree on the sign. In r²SCAN, PBEsol and RPBE that flux has a lower activation energy along the interface. They span 0.37 eV, or 14% of the largest."}, "log10_rates": {"about": "The common logarithm of (kT/h) exp(−E/kT), per second, with that migration barrier as E. The prefactor is assumed, and entropies and correlation are left out, so it may be off by a few powers of ten. It's for a defect that is already there.", "at_100_C": {"easiest direction": {"r²SCAN": -19.1, "PBEsol": -18.0, "RPBE": -14.1, "spread": 5.0}, "perfect crystal": {"r²SCAN": -23.2, "PBEsol": -20.9, "RPBE": -18.3, "spread": 4.9}}, "at_400_C": {"easiest direction": {"r²SCAN": -4.6, "PBEsol": -4.0, "RPBE": -1.8, "spread": 2.8}, "perfect crystal": {"r²SCAN": -6.8, "PBEsol": -5.6, "RPBE": -4.1, "spread": 2.7}}}}, "structures": {"of": "S in place of Ni, with one Ni vacancy, at the interface, relaxed in r²SCAN", "cell_A": [[8.5906, 0.0, 0.0], [2.8635, 8.0993, 0.0], [1.9081, 0.719, 25.8135]], "interface_at_z_A": 12.91, "symbols": "Al Al Ta Ta Ta Al Al Ta Ta Ta Al Al Ta Ta Ta Ni Ni Ni Ni Ni Ni Al Al Al Al Al Al Al Al Al Al Al Al Ta Ta Ta Ta Ta Ta Ta Ta Ta Al Al Al Al Al Al Al Al Al Al Al Al Al Al Ta Ta Ta Ta Ta Ta Ta Ta Ta Al Al Al Al Al Al Al Al Al Al Al Al Al Al Ta Ta Ta Ta Ta Ta Ta Ta Ta Al Al Ni Ni Ni Ni Ni Ni Ni Ni Ni Ni Ni Ni Ni Ni Ni Ni Ni Ni Ni Ni Ni Ni Ni Ni Ni Ni Ni Ni Ni Ni Ni Ni Ni Ni Ni Ni Ni Ni Ni Ni S", "lowest_form_A": [[3.05, 2.42, 23.39], [3.13, 6.41, 23.39], [1.8, 7.04, 21.04], [4.36, 1.77, 21.04], [3.09, 4.4, 21.1], [5.91, 2.42, 23.39], [5.99, 6.41, 23.39], [4.67, 7.04, 21.04], [7.23, 1.77, 21.04], [5.95, 4.4, 21.1], [8.78, 2.42, 23.39], [8.85, 6.41, 23.39], [7.53, 7.04, 21.04], [10.09, 1.77, 21.04], [8.82, 4.4, 21.1], [4.52, 8.46, 23.33], [4.52, 4.42, 23.36], [7.39, 8.46, 23.33], [7.38, 4.42, 23.36], [10.25, 8.46, 23.33], [10.25, 4.42, 23.36], [3.09, 4.42, 25.4], [3.09, 8.47, 25.38], [1.18, 5.73, 1.6], [1.18, 1.68, 1.61], [1.18, 7.76, 3.62], [1.18, 3.71, 3.63], [1.18, 1.69, 5.65], [1.18, 5.74, 5.65], [1.18, 3.72, 7.65], [1.18, 7.77, 7.67], [1.17, 5.79, 9.68], [1.18, 1.7, 9.72], [2.39, 3.18, 14.15], [1.17, 5.77, 14.02], [2.83, 8.35, 14.16], [4.07, 1.71, 16.38], [3.13, 4.43, 16.45], [2.08, 7.09, 16.45], [3.07, 8.46, 18.76], [2.18, 3.07, 18.71], [4.01, 5.74, 18.71], [1.12, 3.86, 11.64], [1.24, 7.76, 11.71], [5.95, 4.42, 25.4], [5.95, 8.47, 25.38], [4.05, 5.73, 1.6], [4.04, 1.68, 1.61], [4.04, 7.76, 3.62], [4.04, 3.71, 3.63], [4.05, 1.69, 5.66], [4.04, 5.74, 5.65], [4.04, 3.71, 7.67], [4.04, 7.76, 7.64], [4.06, 5.7, 9.68], [4.0, 1.7, 9.74], [5.27, 3.12, 14.06], [4.06, 5.76, 14.02], [5.74, 8.4, 14.06], [6.92, 1.71, 16.38], [5.98, 4.42, 16.41], [4.96, 7.1, 16.42], [5.94, 8.46, 18.74], [5.04, 3.07, 18.69], [6.87, 5.74, 18.7], [3.98, 3.74, 11.7], [4.1, 7.64, 11.65], [8.82, 4.42, 25.4], [8.82, 8.47, 25.38], [6.91, 5.73, 1.61], [6.9, 1.68, 1.61], [6.91, 7.76, 3.62], [6.9, 3.71, 3.63], [6.9, 1.69, 5.66], [6.91, 5.74, 5.65], [6.89, 3.72, 7.67], [6.92, 7.77, 7.67], [6.91, 5.74, 9.7], [6.94, 1.69, 9.74], [8.09, 3.13, 14.05], [6.9, 5.77, 14.03], [8.55, 8.41, 14.06], [9.79, 1.71, 16.46], [8.84, 4.42, 16.41], [7.81, 7.1, 16.42], [8.8, 8.46, 18.74], [7.9, 3.08, 18.7], [9.73, 5.74, 18.71], [6.84, 3.75, 11.69], [6.97, 7.74, 11.7], [4.51, 2.37, 25.4], [4.53, 6.47, 25.4], [2.61, 3.7, 1.61], [2.61, 7.75, 1.6], [2.61, 5.74, 3.62], [2.61, 1.68, 3.63], [2.61, 7.76, 5.64], [2.62, 3.71, 5.65], [2.61, 1.69, 7.68], [2.61, 5.74, 7.69], [2.57, 3.72, 9.67], [2.65, 7.77, 9.67], [2.61, 5.74, 11.74], [7.37, 2.37, 25.4], [7.39, 6.46, 25.4], [5.47, 3.7, 1.61], [5.48, 7.75, 1.6], [5.47, 5.74, 3.63], [5.48, 1.68, 3.63], [5.48, 7.77, 5.64], [5.48, 3.72, 5.65], [5.48, 1.69, 7.7], [5.48, 5.75, 7.68], [5.47, 3.66, 9.7], [5.46, 7.77, 9.65], [5.49, 5.75, 11.76], [5.47, 1.7, 11.78], [10.24, 2.37, 25.4], [10.26, 6.47, 25.4], [8.34, 3.7, 1.61], [8.34, 7.75, 1.6], [8.34, 5.74, 3.63], [8.34, 1.68, 3.63], [8.34, 7.76, 5.64], [8.33, 3.7, 5.64], [8.34, 1.7, 7.68], [8.33, 5.73, 7.68], [8.35, 3.72, 9.65], [8.35, 7.83, 9.7], [8.32, 5.74, 11.76], [1.18, 1.71, 12.61]], "top_of_the_easiest_route_A": [[3.05, 2.42, 23.39], [3.13, 6.41, 23.39], [1.8, 7.04, 21.04], [4.36, 1.77, 21.04], [3.09, 4.4, 21.1], [5.91, 2.42, 23.39], [5.99, 6.41, 23.39], [4.67, 7.04, 21.04], [7.23, 1.77, 21.04], [5.95, 4.4, 21.1], [8.78, 2.42, 23.39], [8.85, 6.41, 23.39], [7.53, 7.04, 21.04], [10.09, 1.77, 21.04], [8.82, 4.4, 21.1], [4.52, 8.46, 23.33], [4.52, 4.42, 23.36], [7.39, 8.46, 23.33], [7.38, 4.42, 23.36], [10.25, 8.46, 23.33], [10.25, 4.42, 23.36], [3.09, 4.42, 25.39], [3.09, 8.47, 25.37], [1.2, 5.73, 1.59], [1.18, 1.68, 1.6], [1.19, 7.76, 3.61], [1.19, 3.71, 3.61], [1.2, 1.69, 5.63], [1.19, 5.74, 5.62], [1.18, 3.72, 7.6], [1.18, 7.78, 7.64], [1.11, 5.81, 9.56], [1.17, 1.64, 9.58], [2.45, 3.22, 14.1], [1.11, 5.83, 14.14], [2.75, 8.3, 14.18], [4.04, 1.71, 16.38], [3.12, 4.44, 16.45], [2.06, 7.09, 16.5], [3.07, 8.47, 18.77], [2.18, 3.07, 18.71], [4.01, 5.74, 18.71], [2.14, 5.13, 11.81], [1.25, 7.7, 11.71], [5.96, 4.42, 25.39], [5.96, 8.47, 25.37], [4.05, 5.73, 1.59], [4.05, 1.68, 1.59], [4.05, 7.76, 3.61], [4.06, 3.71, 3.61], [4.07, 1.7, 5.63], [4.07, 5.74, 5.62], [4.09, 3.72, 7.62], [4.08, 7.76, 7.62], [4.11, 5.72, 9.64], [3.96, 1.73, 9.76], [5.33, 3.12, 14.1], [4.01, 5.73, 13.98], [5.68, 8.35, 14.07], [6.9, 1.72, 16.39], [5.98, 4.43, 16.43], [4.94, 7.1, 16.41], [5.93, 8.46, 18.74], [5.04, 3.07, 18.7], [6.86, 5.74, 18.72], [4.19, 3.68, 11.68], [3.98, 7.55, 11.67], [8.82, 4.42, 25.39], [8.82, 8.47, 25.37], [6.92, 5.73, 1.59], [6.91, 1.68, 1.59], [6.92, 7.76, 3.6], [6.92, 3.71, 3.6], [6.91, 1.68, 5.63], [6.92, 5.74, 5.6], [6.94, 3.71, 7.66], [6.93, 7.78, 7.66], [6.95, 5.73, 9.68], [6.98, 1.69, 9.72], [8.13, 3.19, 14.1], [6.88, 5.76, 14.01], [8.5, 8.42, 14.07], [9.78, 1.71, 16.47], [8.82, 4.42, 16.45], [7.78, 7.11, 16.44], [8.79, 8.47, 18.76], [7.9, 3.08, 18.71], [9.72, 5.74, 18.72], [6.91, 3.73, 11.68], [7.01, 7.71, 11.71], [4.51, 2.37, 25.39], [4.54, 6.47, 25.39], [2.62, 3.7, 1.6], [2.62, 7.76, 1.59], [2.63, 5.74, 3.6], [2.63, 1.68, 3.61], [2.62, 7.75, 5.64], [2.63, 3.72, 5.61], [2.65, 1.7, 7.64], [2.64, 5.76, 7.64], [2.63, 3.88, 9.5], [2.64, 7.74, 9.63], [7.38, 2.37, 25.39], [7.4, 6.47, 25.39], [5.48, 3.71, 1.59], [5.48, 7.76, 1.59], [5.48, 5.74, 3.6], [5.49, 1.68, 3.61], [5.51, 7.78, 5.61], [5.5, 3.72, 5.62], [5.48, 1.7, 7.69], [5.54, 5.75, 7.63], [5.53, 3.66, 9.66], [5.48, 7.74, 9.67], [5.55, 5.78, 11.71], [5.55, 1.66, 11.77], [10.24, 2.37, 25.39], [10.26, 6.47, 25.39], [8.35, 3.71, 1.59], [8.35, 7.76, 1.58], [8.35, 5.74, 3.59], [8.35, 1.69, 3.62], [8.34, 7.76, 5.62], [8.34, 3.7, 5.61], [8.34, 1.69, 7.64], [8.31, 5.74, 7.6], [8.41, 3.72, 9.67], [8.35, 7.88, 9.7], [8.37, 5.65, 11.76], [10.56, 2.84, 11.39], [1.07, 1.68, 12.78]]}, "notes_on_the_results": {"doubts": ["For S in place of Ni, with one Ni vacancy, at the interface: in this narrow cell it can travel through its periodic image, by a closed row of displaced atoms or by leaving a part of itself behind, which is no lone defect's route. Such forms, and the hops whose proposed paths do so, were set aside. ", "For S in place of Ni, with one Ni vacancy, at the interface: its route along [001] passes a form with an atom on another element's site, and such routes weren't sought systematically.", "For S in place of Ni, with one Ni vacancy, at the interface: its route along [1-10] passes a form with an atom on another element's site, and such routes weren't sought systematically.", "At the interface a lone Ni vacancy's lowest route passes through antisites in r²SCAN. Those weren't sought systematically beside the guest, so the guest's barrier may be too high, and its values don't compare with that vacancy's."]}, "run_times": ["search for forms and paths on the learned potential PET-MAD, 4 runs (127 to 131 atoms): 28 to 5,629 s each on 16 vCPUs (AMD EPYC, AMD EPYC 9755, Intel Xeon).", "r²SCAN relaxations of forms, paths and saddles in the DFT code, 21 runs (127 to 131 atoms): 9 to 564 s each on one H100.", "force constants on the learned potential PET-MAD, from which DFT's optimiser starts, 14 runs (127 to 131 atoms): 30 to 257 s each on 8 vCPUs (AMD EPYC, AMD EPYC 9755, Intel Xeon).", "search for forms and paths on the learned potential PET-MAD, 25 runs (127 to 131 atoms): 2 to 1,246 s each on 8 vCPUs (AMD EPYC, AMD EPYC 9755, Intel Xeon).", "r²SCAN single point, with a search for lower electronic states, in the DFT code, 17 runs (127 to 131 atoms): 35 to 80 s each on one H100.", "PBEsol stresses of the perfect crystal, for its lattice, in the DFT code (2 atoms): 5 s on 16 vCPUs (AMD EPYC).", "PBEsol single point, with a search for lower electronic states, in the DFT code, 6 runs (127 to 131 atoms): 22 to 25 s each on one H100.", "RPBE stresses of the perfect crystal, for its lattice, in the DFT code (2 atoms): 7 s on 16 vCPUs (AMD EPYC).", "RPBE single point, with a search for lower electronic states, in the DFT code, 7 runs (127 to 131 atoms): 18 to 41 s each on one H100.", "r²SCAN single point, with a search for lower electronic states, in the DFT code, 2 runs (128 to 132 atoms): 32 to 48 s each on one H200.", "PBEsol single point, with a search for lower electronic states, in the DFT code, 2 runs (128 to 132 atoms): 24 to 28 s each on one H200.", "RPBE single point, with a search for lower electronic states, in the DFT code (132 atoms): 29 s on one H200.", "r²SCAN relaxations of forms, paths and saddles in the DFT code, 8 runs (127 atoms): 77 to 1,827 s each on 8 vCPUs (AMD EPYC, Intel Xeon)."]}